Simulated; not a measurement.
{"formula": "Sr2GaAlSe5", "space_group": "Cmc2_1", "property": "point defect", "of": {"defect": "Al on Ga's site"}, "method": {"name": "r²SCAN+rVV10 supercell at one k-point, searched from several starting structures in PBEsol, corrected for its size, and set against HSE06's band edges", "program": "VASP 6.6.1, with our DFT code for the band edges and the permittivity, and pydefect 0.10.1 for the correction", "known_error": "This sort of defect wasn't checked systematically, but donors' levels deeper than 0.1 eV were 0.4 eV from measured ones on average, and anion vacancies' 0.6 eV, and localised holes were up to 0.8 eV too deep; formation energies were 0.5 eV off for Schottky and Frenkel pairs, nearly all in halides, and a like calculation of neutral oxygen vacancies was 0.8 eV off."}, "notes": ["Charges from +2 to −2 were calculated, in a supercell of 54 atoms whose images lie 11.0 Å apart. There, at one mean-value k-point, away from Γ, VASP relaxed 16 defect structures with PBEsol, and then, with r²SCAN+rVV10, the best at each charge that the defect held. A relaxation stops, often at its first step in the second functional, once it is predicted to gain under 4 meV more in the first or 8 meV in the second, and that gain is counted. One that runs out of steps may have up to 50 meV left. The size correction (after Kumagai and Oba) uses a static permittivity of 12.5 to 16.3 by axis.", "An electron that might trap itself beside it wasn't sought. Only the nearest neighbours are listed, so longer bonds may be left out.", "The remaining notes are on the crystal's structure and ground state.", "The gap in r²SCAN+rVV10 is typically 20 to 30% too narrow, by our tests."], "caution": "Some of these results are doubtful; see the notes after them.", "structure": {"cell": {"a": 3.889, "b": 18.713, "c": 12.404}, "sites": [["Sr", "4a", 0, 0.1156, 0], ["Sr", "4a", 0, 0.1231, 0.3794], ["Ga", "4a", 0, 0.4371, 0.2329], ["Al", "4a", 0, 0.2265, 0.6575], ["Se", "4a", 0, 0.0429, 0.6222], ["Se", "4a", 0, 0.2835, 0.0216], ["Se", "4a", 0, 0.3114, 0.2926], ["Se", "4a", 0, 0.3525, 0.687], ["Se", "4a", 0, 0.4956, 0.4007]], "relaxed_in": "r²SCAN+rVV10", "starting_structure": "a calculated one from the Alexandria database"}, "values": {"host_band_gap_eV": 2.27, "stable_charges": [1, 0], "transition_levels": [{"charges": "+1/0", "above_valence_band_eV": 0.13, "below_conduction_band_eV": 2.14, "kind": "hole localised at the defect"}], "formation_energy_with_fermi_level_at_valence_band_top_eV": {"+2": 0.74, "+1": -0.1, "0": 0.02}, "formation_energy_with_fermi_level_in_mid_gap_eV": 0.02, "growth_for_these_energies": {"favours_the_defect": "most", "chemical_potentials_from_elements_at_0_K_eV": {"Al": -2.75, "Ga": -1.94}, "in_equilibrium_with": ["the phases into which the crystal would decompose, in its place", "solid SrAl₂Se₄ from the Materials Project", "solid SrGa₂Se₄ from OQMD"]}, "unpaired_electrons": {"+1": 1, "0": 0}}, "ground_state": {"method": "r²SCAN+rVV10", "program": "our DFT code", "energy_above_hull_meV_per_atom": 67, "magnetic_order": "none"}, "notes_on_the_results": {"notes": ["Aligned by the mean electrostatic potential, HSE06's valence-band top lies 0.32 eV below r²SCAN+rVV10's, and its conduction-band bottom 0.17 eV above r²SCAN+rVV10's, whose gap is 1.77 eV with the supercell's settings. Unless it is said below, a deep level stays put while those edges move, so its depth changes by that edge's shift.", "At the level (+1/0) the hole is localised on a pair of Se that were 3.42 Å apart. Its energy is taken from the orbital that it empties, in the distorted cell with that orbital filled, since r²SCAN would spread it out, and moves with the valence-band top from r²SCAN to HSE06.", "At a charge of 0, it has 4 Se at 2.33 to 2.43 Å, where Ga had 4 Se at 2.35 to 2.46 Å. At a charge of +1 the defect has the localised hole. It is shared by two Se, which close from 3.42 to 3.06 Å and hold 43% and 35% of its orbital.", "These energies put the crystal 67 meV per atom above its competing phases of other formulas, so it is taken as level with them, which narrows the chemical potentials' range or fixes them.", "These further numbers aren't settled. The distortion that traps the hole costs 0.73 eV, so that its light would peak at 1.41 eV.", "With the Fermi level less than 0.10 eV above the valence-band top its energy is below zero, so it would form until it had pushed the Fermi level back. No growth is in equilibrium with so unstable a crystal. Its own atoms' chemical potentials are on average 0.07 eV higher than those that are used, and one element's may be many times that, which would shift the formation energies, but not the levels."]}, "run_times": {"this_property": ["Our DFT code, r²SCAN single point, 2 runs (18 atoms): 13 s (20 k-points) and 39 s (80 k-points) on 4 vCPUs (AMD EPYC).", "Our DFT code, r²SCAN single point with band energies (18 atoms, 20 k-points, bands at 48 k-points): 17 s on 16 vCPUs (AMD EPYC).", "Our DFT code, r²SCAN single point with band energies, 2 runs (18 atoms): 20 s (20 k-points, bands at 8 k-points) and 31 s (81 k-points, bands at 4 k-points) on 4 vCPUs (AMD EPYC).", "Our DFT code, HSE06 single point with band energies (18 atoms, 20 k-points, bands at 1 k-point): 3.3 min on 16 vCPUs (AMD EPYC).", "Our DFT code, r²SCAN DFPT Γ-point phonons, permittivity and Born charges with their ground state (18 atoms, 40 k-points, further k-points of its own for the field's response): 2.8 min on 16 vCPUs (AMD EPYC).", "pydefect, finite-size charge corrections, 17 runs: 2 to 5 s each on 4 vCPUs, summing to 52 s.", "Its runs, timed or not, include those on the perfect crystal, and any on an element, but not those behind its hull of competing phases."]}}